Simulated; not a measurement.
{"formula": "FeF2", "space_group": "P4_2/mnm", "property": "an error bar on a formation energy", "method": {"name": "BEEF-vdW's ensemble, starting from the crystal as relaxed in r²SCAN+U (U = 2.5 eV on Fe)", "program": "VASP 6.6.1", "settings": {"compare": "elements"}, "run_in": "BEEF-vdW", "as_run": ["Energies in BEEF-vdW, by VASP. Each spread is one standard deviation over its ensemble of functionals, with the structures and densities held.", "The crystal was relaxed again in BEEF-vdW, from its ground state's magnetic order, and its volume grew by 5.5%."], "by_quantity": ["formation energy: BEEF-vdW, with its ensemble's spread"], "in_general": "The crystal, its elements and competing phases are relaxed in BEEF-vdW, a trained functional with an ensemble of variants (Wellendorff et al., 2012). Of our 124 nonmagnetic compounds, 65% had a measured enthalpy within one spread. BEEF-vdW's formation enthalpies were 0.18 eV per atom too shallow for insulators, 0.12 for carbides, nitrides and borides, and about right for intermetallics. The spread misses errors that all variants share, as in NiO. VASP gives the energies, their parts, forces and stresses, and ASE makes the ensemble's members from the parts. Our own scripts step the structures to their minima, take differences between phases, and work out the members' spread and shares."}, "notes": ["Energies in BEEF-vdW, by VASP. Each spread is one standard deviation over its ensemble of functionals, with the structures and densities held.", "It wasn't set against any competing phase.", "BEEF-vdW is run without the Hubbard U that the ground state had on Fe, so a partly filled shell's gap may shrink or close.", "All the ensemble's functionals are GGAs, so its spread leaves out what a U or exact exchange would do to d or f electrons with moments. Our 124 test compounds had no moments."], "structure": {"cell": {"a": 4.704, "c": 3.322}, "sites": [["Fe", "2a", 0, 0, 0], ["F", "4f", 0.3007, 0.3007, 0]], "relaxed_in": "r²SCAN+U (U = 2.5 eV on Fe)", "starting_structure": "a measured one from the Crystallography Open Database"}, "values": {"formation_energy_in_BEEF-vdW_in_eV_per_atom": -2.116, "spread_of_the_formation_energy_over_BEEF-vdW's_ensemble_in_eV_per_atom": 0.287}, "notes_on_the_results": {"notes": ["The crystal was relaxed again in BEEF-vdW, from its ground state's magnetic order, and its volume grew by 5.5%.", "Formation energy: −2.116 eV per atom, with a spread of 0.287, from ferromagnetic bcc Fe (space group Im-3m) and F₂ molecules."], "on_the_method": {"uncertainty_of_the_calculation": {"formation energy": "0.29 eV per atom"}}}, "run_times": {"this_calculation": ["VASP, BEEF-vdW single point, 3 runs (6 atoms, spin-polarised): from 35 s (72 k-points, light settings) to 72 s (384 k-points) on 16 vCPUs, summing to 2.7 min.", "The learned potential PET-OMat, finite-difference Hessian to precondition DFT's relaxation, 2 runs (6 atoms): 8 to 10 s each on 4 vCPUs.", "VASP, BEEF-vdW relaxation, 2 runs (6 atoms, spin-polarised): 2.5 min (175 k-points, 4 steps) and 2.5 min (250 k-points, 3 steps) on 16 vCPUs (AMD EPYC).", "VASP, BEEF-vdW single point with its error ensemble, 3 runs: from 33 s (1 atom, 21×21×21 k-mesh, spin-polarised) to 3.0 min (2 atoms, 1 k-point) on 16 vCPUs, summing to 4.4 min.", "Together these used 3.2 vCPU-hours."]}}